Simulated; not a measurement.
{"formula": "LaZnSn", "space_group": "P6_3/mmc", "property": "relaxed structure and formation energy", "method": {"name": "r²SCAN", "program": "dft", "known_error": "On alloys and other crystals with few anions or none in our tests, it missed measured formation enthalpies by 0.05 eV per atom and volumes by 1.5% on average. Its competing phases and elements may have used one too. Put on one zero, their energies agreed within 0.13 meV per atom in nine of ten, but about one magnetic run in fifty ended in another state."}, "notes": ["A learned potential took the relaxation's first steps, and DFT finished it. No distortion of lower symmetry was looked for, except any that an order of spins or orbitals brings, so the crystal may be unstable against one.", "The values with spin–orbit coupling rest on a further run, with no atom moved. All the others leave it out.", "The hull is built from a list of measured and predicted phases of these elements, in the same method. Most of those were relaxed by a learned potential and then loosely by DFT, which in a few left the potential's cell as it was.", "The states at the Fermi level are averaged over about 0.1 eV.", "A label such as La1 counts that element's sites, in the structure's order.", "The formation energy is relative to double hcp La, hcp Zn and grey Sn.", "Our list of phases has no other structure of this formula, so none was compared.", "r²SCAN puts grey tin, the reference for Sn, about 0.1 eV per atom too far below white tin, the metal (against the real difference in Mehl et al., arXiv:2010.07168). So a metal's formation energy can be about 0.1 eV too high for each Sn atom, as our fit to measured intermetallics also finds, with a wide scatter. That changes its energy above the hull only where elemental Sn is a competing phase."], "structure": {"cell": {"a": 4.581, "c": 17.359}, "sites": [["La", "2a", 0, 0, 0], ["La", "2b", 0, 0, 0.25], ["Zn", "4f", "1/3", "2/3", 0.1557], ["Sn", "4f", "1/3", "2/3", 0.617]], "relaxed_in": "r²SCAN", "before_relaxation": {"source": "a calculated one from the Materials Project", "space_group": "P6_3/mmc", "cell": {"a": 4.587, "c": 17.308}, "sites": [["La", "2a", 0, 0, 0], ["La", "2b", 0, 0, 0.25], ["Zn", "4f", "1/3", "2/3", 0.1559], ["Sn", "4f", "1/3", "2/3", 0.6168]]}}, "values": {"formation_energy_eV_per_atom": -0.77, "energy_above_hull_meV_per_atom": 0, "cohesive_energy_eV_per_atom": 3.66, "band_gap_eV": 0.0, "states_at_fermi_level_per_eV_per_atom": 0.15, "unenhanced_sommerfeld_coefficient_mJ_per_K2_per_mol_of_atoms": 0.35, "density_g_per_cm3": 6.8, "volume_Å3_per_atom": 26.29, "magnetic_order": "none", "formation_energy_with_spin_orbit_eV_per_atom": -0.772, "band_gap_with_spin_orbit_eV": 0.0, "states_at_fermi_level_with_spin_orbit_per_eV_per_atom": 0.15, "dimensions_of_bonding": 3, "is_polar": false, "nearest_neighbours_Å": {"Zn–Sn": 2.73, "La–Zn": 3.11, "La–Sn": 3.34}, "neighbours": {"La1": "6 Sn at 3.34 Å and 6 Zn at 3.78 Å", "La2": "6 Zn at 3.11 Å and 6 Sn at 3.51 Å", "Zn": "3 Sn at 2.73 Å, 6 La (3 at 3.11 and 3 at 3.78 Å) and 1 Zn at 3.28 Å", "Sn": "3 Zn at 2.73 Å and 6 La (3 at 3.34 and 3 at 3.51 Å)"}, "lowest_mixture_of_other_formulas": [{"formula": "La2Zn5Sn", "space_group": "Cmcm", "share_of_atoms": 0.533, "formation_energy_eV_per_atom": -0.521, "structure_is_from": "the Materials Project"}, {"formula": "La3Sn4", "space_group": "Cmcm", "share_of_atoms": 0.467, "formation_energy_eV_per_atom": -0.861, "structure_is_from": "the Materials Project"}], "energy_above_that_mixture_meV_per_atom": -90}, "notes_on_the_results": {"notes": ["The relaxed crystal is itself among the listed phases, one from the Materials Project, and the Materials Project or the COD lists a sample in its space group.", "No lower state came from starting with parallel spins.", "It has no gap, as the valence and conduction bands overlap, by at least 0.69 eV.", "With spin–orbit coupling it has no gap, as the valence and conduction bands overlap by at least 0.70 eV. Without it there is none, as they overlap by at least 0.69 eV. The two overlaps come from different k-points, so a change in them needn't all be the coupling's."]}, "run_times": {"relaxation_and_ground_state": ["r²SCAN single point, 5 runs (12 atoms): from 10 s (128 k-points, light settings) to 19 s (128 k-points, spin-polarised, light settings) on 4 vCPUs (AMD EPYC), summing to 76 s.", "r²SCAN relaxation (12 atoms, 192 k-points, 6 steps): 9 s on 16 vCPUs (AMD EPYC).", "r²SCAN single point with band energies, 2 runs (12 atoms, 243 k-points): 10 s (bands at 78 k-points) and 26 s (bands at 216 k-points) on 16 vCPUs (AMD EPYC).", "r²SCAN single point with band energies, 2 runs (12 atoms, 243 k-points): 12 s (bands at 9 k-points) and 14 s (bands at 14 k-points) on 4 vCPUs (AMD EPYC).", "r²SCAN single point with density of states (12 atoms, 98 k-points, 784-point k-mesh for the density of states): 8 s on 16 vCPUs (AMD EPYC).", "r²SCAN+SOC single point with density of states (12 atoms, 98 k-points, 784-point k-mesh for the density of states): 35 s on 16 vCPUs (AMD EPYC).", "r²SCAN+SOC single point with band energies (12 atoms, 98 k-points, bands at 10 k-points): 16 s on 16 vCPUs (AMD EPYC).", "Together these used 35 vCPU-minutes."]}}